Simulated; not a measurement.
{"formula": "Rb2Mg5As4", "space_group": "Cmcm", "property": "point defect", "of": {"defect": "V on Mg's site", "site": ["Mg", "8f", 0, 0.3588, 0.6093]}, "method": {"name": "HSE06 supercell at one k-point, with the atoms held where r²SCAN+rVV10 left them after a search in PBEsol, and corrected for its size", "program": "VASP 6.6.1, with our DFT code for the band gap and the permittivities, and pydefect 0.10.1 for the correction", "known_error": "Twelve levels of V to Ni in five semiconductors, none an oxide or halide, lay 0.2 eV too near the valence band on average and up to 0.75."}, "notes": ["Charges from +3 to −3 were calculated, in a supercell of 66 atoms whose images lie 12.2 Å apart. There, at one mean-value k-point, away from Γ, VASP relaxed 41 defect structures with PBEsol, and then, with r²SCAN+rVV10, the best at each charge that the defect held. A relaxation stops, often at its first step in the second functional, once it is predicted to gain under 4 meV more in the first or 8 meV in the second, and that gain is counted. One that runs out of steps may have up to 50 meV left. The size correction (after Kumagai and Oba) uses a static permittivity of 11.1 to 12.8 by axis. Of three sites it is on the one that is lowest at a charge of +3, by 0.09 and 0.42 eV in PBEsol. Its other charges were started only there, and on another site its levels may differ.", "Where V has a partly filled d or f shell, its levels are less sure, since its structures and spins come from semilocal functionals, and a hybrid too can misplace such a shell.", "Only the nearest neighbours are listed, so longer bonds may be left out.", "The remaining notes are on the crystal's structure and ground state.", "The gap in r²SCAN+rVV10 is typically 20 to 30% too narrow, by our tests."], "caution": "Some of these results are doubtful; see the notes after them.", "values": {"host_band_gap_eV": 2.1, "stable_charges": [1, 0, -1], "transition_levels": [{"charges": "+1/0", "above_valence_band_eV": 0.81, "below_conduction_band_eV": 1.29}, {"charges": "0/-1", "above_valence_band_eV": 2.03, "below_conduction_band_eV": 0.07}]}, "structure": {"cell": {"a": 12.218, "b": 7.332, "c": 12.309}, "sites": [["Rb", "8e", 0.2123, 0, 0], ["Mg", "4c", 0, 0.0061, 0.25], ["Mg", "8f", 0, 0.3588, 0.6093], ["Mg", "8g", 0.1441, 0.3741, 0.25], ["As", "8f", 0, 0.2726, 0.0964], ["As", "8g", 0.1567, 0.7452, 0.25]], "relaxed_in": "r²SCAN+rVV10", "starting_structure": "a guess, made by putting other elements into another crystal's structure, and relaxing or resizing it with learned potentials"}, "ground_state": {"method": "r²SCAN+rVV10", "program": "our DFT code", "energy_above_hull_meV_per_atom": 0, "magnetic_order": "none"}, "notes_on_the_results": {"notes": ["VASP then ran HSE06 on six of the defect's structures and on the perfect cell, with the atoms held. Those are the states that were stable in r²SCAN or might become so, with any other spin that lay lowest in PBEsol but that neither of the two could hold, and the hybrid hasn't tested any other charge. The valence-band top is the perfect cell's highest level, moved by r²SCAN's step from its k-point to the true top, and the gap of 2.1 eV is HSE06's by our DFT code.", "As the Fermi level rises through the gap, the defect's charge goes from +1 to 0, then −1. (+1/0) lies 0.81 eV above the valence-band top and 1.29 eV below the conduction-band bottom. (0/−1) lies 2.03 eV above the valence-band top and 0.07 eV below the conduction-band bottom.", "Counting from the valence-band top, the study from r²SCAN+rVV10's energies, in the same gap, has (+2/+1) at 0.31 eV; (+1/0) at 0.76 eV; (0/−1) at 1.98 eV.", "At a charge of +1, with two unpaired electrons and 92% of the atoms' spin on one V, it has 4 As at 2.56 to 2.59 Å and 2 Mg at 3.11 Å, where Mg had 4 As at 2.61 to 2.71 Å and 2 Mg at 3.15 Å. At a charge of 0, with three unpaired electrons and 96% of the atoms' spin on one V, it has 4 As at 2.63 to 2.67 Å and 2 Mg at 3.06 Å, where Mg had 4 As at 2.61 to 2.71 Å and 2 Mg at 3.15 Å. At a charge of −1, with four unpaired electrons and 93% of the atoms' spin on one V, it has 4 As at 2.67 to 2.72 Å and 3 Mg at 2.99 to 3.08 Å, where Mg had 4 As at 2.61 to 2.71 Å and 3 Mg at 3.15 to 3.19 Å.", "In HSE06 some of the charge is in a band at a charge of −3, so that state is left out.", "The level (0/−1) lies so near the conduction-band bottom that the charge −1 may not be stable."]}, "run_times": {"this_property": ["Our DFT code, r²SCAN single point (22 atoms, 16 k-points): 16 s on 4 vCPUs (Intel Xeon).", "Our DFT code, r²SCAN single point (22 atoms, 81 k-points): 9 s on 16 vCPUs (AMD EPYC).", "Our DFT code, r²SCAN single point with band energies, 2 runs (22 atoms, 16 k-points): 6 s (bands at 17 k-points) and 18 s (bands at 43 k-points) on 16 vCPUs.", "Our DFT code, r²SCAN single point with band energies, 2 runs (22 atoms): 28 s (16 k-points, bands at 8 k-points) and 37 s (32 k-points, bands at 4 k-points) on 4 vCPUs (Intel Xeon).", "Our DFT code, HSE06 single point with band energies (22 atoms, 24 k-points, bands at 1 k-point): 1.9 min on 32 vCPUs (Intel Xeon).", "Our DFT code, r²SCAN DFPT Γ-point phonons, permittivity and Born charges with their ground state (22 atoms, 32 k-points, further k-points of its own for the field's response): 2.5 min on 16 vCPUs (AMD EPYC).", "pydefect, finite-size charge corrections, 49 runs: 2 to 3 s each on 4 vCPUs, summing to 1.9 min.", "Its runs, timed or not, include those on the perfect crystal, and the semilocal search for the defect's structures."]}}